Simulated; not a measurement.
{"formula": "TaON", "space_group": "C2/m", "property": "point defect", "of": {"defect": "C on N's site", "site": ["N", "4i", 0.2586, 0, 0.1476]}, "method": {"name": "HSE06 supercell at one k-point, with the atoms held where r²SCAN left them after a search in PBEsol, and corrected for its size", "program": "VASP 6.6.1, with our DFT code for the band gap and the permittivities, and pydefect 0.10.1 for the correction", "known_error": "Only two deep acceptors' levels were checked, which were 0.06 and 0.13 eV deeper than measured."}, "notes": ["VASP then ran HSE06 on six of the defect's structures and on the perfect cell, with the atoms held. Those are the states that were stable in r²SCAN or might become so, and the hybrid hasn't tested any other charge. The valence-band top is the perfect cell's highest level, moved by r²SCAN's step from its k-point to the true top, and the gap of 3.4 eV is HSE06's by our DFT code. These values leave out spin–orbit coupling, which hardly changes the ground state's gap.", "In such a compound of Ta, HSE06's gap may be too wide as well as too narrow, and the levels' depths err with it.", "The remaining notes are on the crystal's structure and ground state.", "A real form can lie above another if it is made at high pressure or temperature. DFT can also misrank two forms, as r²SCAN puts rutile above anatase, and hcp Co above bcc.", "The gap in r²SCAN is typically 20 to 30% too narrow, by our tests."], "caution": "Some of these results are doubtful; see the notes after them.", "structure": {"cell": {"a": 13.063, "b": 3.857, "c": 6.722, "beta": 107.68}, "sites": [["Ta", "4i", 0.1023, 0, 0.2078], ["Ta", "4i", 0.1885, 0, 0.8049], ["O", "4i", 0.1403, 0, 0.5065], ["O", "4i", 0.3649, 0, 0.7892], ["N", "4i", 0.0543, 0, 0.863], ["N", "4i", 0.2586, 0, 0.1476]], "relaxed_in": "r²SCAN", "starting_structure": "a measured one from the Crystallography Open Database"}, "values": {"host_band_gap_eV": 3.38, "stable_charges": [3, -1], "further_charges_may_be_stable": true, "transition_levels": [{"charges": "+3/-1", "above_valence_band_eV": 1.51, "below_conduction_band_eV": 1.87}]}, "ground_state": {"method": "r²SCAN", "program": "our DFT code", "energy_above_hull_meV_per_atom": 42, "magnetic_order": "none"}, "notes_on_the_results": {"notes": ["Charges from +3 to −1 were calculated, in a supercell of 72 atoms whose images lie 9.7 Å apart. There, at one mean-value k-point, away from Γ, VASP relaxed 14 defect structures with PBEsol, and then, with r²SCAN, the best at each charge that the defect held. A relaxation stops, often at its first step in the second functional, once it is predicted to gain under 4 meV more in the first or 8 meV in the second, and that gain is counted. One that runs out of steps may have up to 50 meV left. The size correction (after Kumagai and Oba) uses a static permittivity of 31 to 41 by axis. Of two sites it is on the one that is lowest at a charge of −1, by 0.18 eV in PBEsol. Its other charges were started only there, and on another site its levels may differ.", "As the Fermi level rises through the gap, the defect's charge goes from +3 to −1. (+3/−1) lies 1.51 eV above the valence-band top and 1.87 eV below the conduction-band bottom. It takes more than one electron at once (negative U), and there the charge +2 lies 0.25 eV higher, +1 lies 0.59 eV higher and 0 lies 0.44 eV higher.", "Counting from the valence-band top, the study from r²SCAN's energies, in the same gap, has (+3/−1) at 1.46 eV.", "At a charge of −1, it has 4 Ta at 2.05 to 2.17 Å, where N had 4 Ta at 2.04 to 2.21 Å. At a charge of +3, it has 1 N at 1.35 Å and 2 Ta at 2.06 to 2.16 Å, where N had 4 Ta at 2.04 to 2.21 Å (of which 2 Ta are now 2.67 to 2.75 Å away), and lies 0.8 Å off the site.", "At a charge of +3, HSE06 leaves a force of 0.8 eV/Å, net of any in the perfect cell, on an atom, so that state might gain up to some tenths of an eV by relaxing.", "No charge more positive than +3 was calculated, though it may reach one, so a level may be missing. Only the nearest neighbours are listed, so longer bonds may be left out.", "The remaining notes are on the crystal's structure and ground state.", "The crystal lies 42 meV per atom above another structure of this formula, a measured one (COD 1525454) in space group P2_1/c."]}, "run_times": {"this_property": ["Our DFT code, r²SCAN single point (12 atoms, 72 k-points): 8 s on 4 vCPUs (AMD EPYC).", "Our DFT code, HSE06 single point with band energies (12 atoms, 72 k-points, bands at 7 k-points): 78 s on 16 vCPUs (AMD EPYC).", "Our DFT code, r²SCAN single point with band energies (12 atoms, 135 k-points, bands at 4 k-points): 10 s on 4 vCPUs (AMD EPYC).", "Our DFT code, r²SCAN DFPT Γ-point phonons, permittivity and Born charges with their ground state (12 atoms, 96 k-points, further k-points of its own for the field's response): 35 s on 16 vCPUs (AMD EPYC).", "pydefect, finite-size charge corrections, 28 runs: 2 to 4 s each on 4 vCPUs, summing to 71 s.", "Its runs, timed or not, include those on the perfect crystal, and the semilocal search for the defect's structures."]}}